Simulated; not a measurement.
{"formula": "BaSrAgBi", "space_group": "F-43m", "property": "refractive index and optical absorption", "method": {"name": "r²SCAN+rVV10 by independent particles, moved to HSE06's gap, without excitons, local fields, phonons or spin–orbit coupling", "program": "dft", "known_error": "In our tests on 54 crystals with direct gaps over 1.2 eV, it missed the refractive index measured below the gap by 3% on average, while Abbe numbers were about a quarter too high, and absorption near the edge was often only half the measured."}, "notes": ["The onsets share the error of HSE06's gap. In our tests on 80 compounds of Cu or Ag, HSE06 missed the measured gap by 0.35 eV on average, and was usually too narrow.", "Coordinates of k are in the reciprocal axes of the conventional cell."], "caution": "Some of these results are doubtful; see the notes after them.", "structure": {"cell": {"a": 8.171}, "sites": [["Ba", "4a", 0, 0, 0], ["Sr", "4b", 0.5, 0.5, 0.5], ["Ag", "4c", 0.25, 0.25, 0.25], ["Bi", "4d", 0.75, 0.75, 0.75]], "relaxed_in": "r²SCAN+rVV10", "starting_structure": "a calculated one from the Alexandria database"}, "values": {"refractive_index_at_long_wavelengths": 5.59, "electronic_permittivity": 31.3, "refractive_index_at_589_nm": 3.12, "abbe_number": null, "onset_of_direct_absorption_at_1_per_μm_eV": 0.71, "onset_above_band_gap_eV": 0.48, "onset_of_direct_absorption_at_10_per_μm_eV": 0.71, "direct_absorption_at_589_nm_per_μm": 23, "efficiency_of_an_ideal_solar_cell_0.5_μm_thick_by_direct_absorption_percent": 1.8}, "ground_state": {"method": "r²SCAN+rVV10", "program": "dft", "energy_above_hull_meV_per_atom": 77, "magnetic_order": "none"}, "notes_on_the_results": {"notes": ["Every transition is moved down by 0.02 eV, which makes the least direct gap 0.71 eV, as in HSE06. The band gap in HSE06 is 0.23 eV, and without phonons nothing is absorbed between the two.", "The transition across r²SCAN+rVV10's least direct gap, at a point near k = (0.43, 0.03, 0), is allowed: its Kane energy 2|p|²/m is 5.06 eV, as a mean over polarisations.", "Up to 8 eV, the mean ε₂, smoothed by 0.1 eV, has peaks of 63 at 0.8 eV, 18 at 2.7 eV, 6.8 at 5.4 eV and 2.9 at 7.2 eV.", "Light of 589 nm lies above the direct gap, so the index there is the real part of a complex one, which we haven't tested and which can change fast with the wavelength. The index rises by 0.6683 from 656 to 486 nm, for an Abbe number of 3.2, which doesn't count, since the crystal absorbs at or near those wavelengths.", "Sunlight (AM1.5G) offers 69.0 mA/cm² above the band gap of 0.23 eV, of which a film 500 nm thick on a mirror, with no reflection at its front, absorbs 60.4 by direct transitions. With only the radiative loss of a perfect absorber with that gap, a film's efficiency would be 1.8%.", "Spin–orbit coupling, which is left out, narrows the least direct gap by 0.06 eV, and may move the onsets by as much. A solar cell's efficiency could be far from this one.", "The remaining notes are on the crystal's structure and ground state.", "In r²SCAN+rVV10, a gap as narrow as this crystal's is often half the real one, or less."]}, "run_times": {"this_property": ["HSE06 single point with band energies, 2 runs (4 atoms, 5×5×5 k-mesh): 15 s (bands at 3 k-points) and 23 s (bands at 4 k-points) on 16 vCPUs (AMD EPYC).", "r²SCAN+rVV10 single point with independent-particle optics, 2 runs (4 atoms, 6×6×6 k-mesh): 12 s (1 k-point for the optics, 18 empty bands) and 2.8 min (35 empty bands, k·p interpolation between the k-points) on 4 vCPUs (AMD EPYC).", "Together these used 22 vCPU-minutes."]}}